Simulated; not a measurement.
{"formula": "Mg3Cr2Si3O12", "space_group": "Ia-3d", "property": "magnetic ground state among collinear orders", "method": {"name": "r²SCAN+U (U = 1 eV on Cr)", "program": "dft", "known_error": "On oxides and halides with a U in our tests, it told rightly whether a magnet has a net moment or is an antiferromagnet in 158 of 184, missed measured ordered moments by 0.3 μB on average, and gave an order to 10 of 11 that really have none. Its competing phases and elements may have used one too. Put on one zero, their energies agreed within 0.13 meV per atom in nine of ten, but about one magnetic run in fifty ended in another state."}, "notes": ["The moments are spins alone, and a site's is that within a sphere whose radius is about 0.4 of its atom's shortest bond.", "In our tests on oxides, the gap in r²SCAN with a U missed measured ones by 0.5 eV on average, and was about as often too wide as too narrow."], "caution": "Some of these results are doubtful; see the notes after them.", "values": {"magnetic_order": "antiferromagnetic", "kind_of_order_is_decided_in_this_method": false, "net_moment_μB_per_formula_unit": 0.0, "site_moments_μB": {"Cr": [2.43, -2.43]}, "list_of_orders": [{"order": "the ground state's order (spins opposed in all of the Cr–Cr pairs at 5.03 Å and none at 5.80 Å)", "energy_meV_per_magnetic_atom": -1.0}, {"order": "spins opposed in 5/8 of the Cr–Cr pairs at 5.03 Å and half at 5.80 Å", "energy_meV_per_magnetic_atom": -0.7}, {"order": "spins opposed in half of the Cr–Cr pairs at 5.03 Å and 2/3 at 5.80 Å", "energy_meV_per_magnetic_atom": -0.6}, {"order": "spins opposed in 3/4 of the Cr–Cr pairs at 5.03 Å and 1/4 at 5.80 Å", "energy_meV_per_magnetic_atom": -0.6}, {"order": "parallel spins", "energy_meV_per_magnetic_atom": 0}]}, "structure": {"cell": {"a": 11.609}, "sites": [["Mg", "24c", 0.125, 0, 0.25], ["Cr", "16a", 0, 0, 0], ["Si", "24d", 0.375, 0, 0.25], ["O", "96h", 0.0338, 0.0541, 0.657]], "relaxed_in": "r²SCAN+U (U = 1 eV on Cr)", "starting_structure": "a calculated one from the Materials Project"}, "ground_state": {"method": "r²SCAN+U", "program": "dft", "energy_above_hull_meV_per_atom": 49}, "notes_on_the_results": {"notes": ["By their coarse meshes of k-points, the list's energies can be several meV off.", "The magnetic order is undecided, since the lowest states are too close to rank with confidence. One of them has a net moment of 1.5 μB per formula unit, and the values are for another. Spins are opposed in all of the Cr–Cr pairs at 5.03 Å and in none at 5.80 Å. The spins form alternating (100) layers, 2.9 Å apart.", "This is the lowest state found from 16 collinear starts. The list's distances and energies, per Cr, are from rougher runs with fewer k-points, on the structure relaxed from parallel spins. With the full k-points, and relaxed only where that promised a gain, this state lies 1.0 meV per Cr below parallel spins. Relaxing this order promised next to no gain, so its structure is the one to which the parallel start relaxed. The gap depends on the order: in r²SCAN+U and on the same k-points, another state, with a net moment of 1.5 μB per formula unit, has a gap that is 0.15 eV narrower. In the rougher runs, an opposed order at −1.0 meV per Cr has a gap in r²SCAN+U that is 0.29 eV wider than parallel spins'. The list leaves out further states, from −0.4 up."]}}